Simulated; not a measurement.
{"formula": "Ag2Bi2SeS3", "space_group": "Imm2", "property": "effective masses", "method": {"name": "r²SCAN without spin–orbit coupling or phonons, as the bare bands' conductivity masses, averaged over each edge's carriers at 300 K", "program": "The DFT code and BoltzTraP2 26.3.1", "known_error": "In our tests on two lead chalcogenides, of whose gaps spin–orbit coupling takes much, masses without it were about four times the measured ones or more."}, "notes": ["A carrier's mass is the harmonic mean over directions.", "The distance to the next band is the least at one k-point, among the states within 0.1 eV of the edge.", "Coordinates of k are in the reciprocal axes of the conventional cell.", "The remaining notes are on the crystal's structure and ground state.", "r²SCAN puts Cu's and Ag's filled d levels too high, so such a compound's gap is typically 0.6 to 1.1 eV too narrow, and can close.", "With spin–orbit coupling a gap in r²SCAN is usually too narrow, so it needn't be nearer the real one than the gap without."], "caution": "Some of these results are doubtful; see the notes after them.", "values": {"electron_mass_mₑ": 0.15, "electron_masses_by_direction_mₑ": {"along b": 0.061, "along a": 0.42, "along c": 1.4}, "electron_density_of_states_mass_mₑ": 0.79, "effective_density_of_conduction_states_at_300_K_per_cm3": 1.8e+19, "conduction_bottom_at": "near k = (0.37, 0.54, 0.02)", "distance_to_the_next_conduction_band_eV": 0.08, "hole_mass_mₑ": 0.57, "hole_masses_by_direction_mₑ": {"along a": 0.36, "along b": 0.46, "along c": 3.4}, "hole_density_of_states_mass_mₑ": 2.1, "effective_density_of_valence_states_at_300_K_per_cm3": 7.4e+19, "valence_top_at": "near k = (0.43, 0.5, 0.01)", "distance_to_the_next_valence_band_eV": 0.06}, "structure": {"cell": {"a": 5.582, "b": 5.706, "c": 11.679}, "sites": [["Ag", "2a", 0, 0, 0], ["Ag", "2b", 0, 0.5, 0.2339], ["Bi", "2a", 0, 0, 0.4938], ["Bi", "2b", 0, 0.5, 0.7462], ["Se", "2a", 0, 0, 0.7532], ["S", "2a", 0, 0, 0.2587], ["S", "2b", 0, 0.5, 0.5105], ["S", "2b", 0, 0.5, 0.9956]], "relaxed_in": "r²SCAN", "starting_structure": "a calculated one from the Materials Project"}, "ground_state": {"method": "r²SCAN", "program": "dft", "energy_above_hull_meV_per_atom": 49, "magnetic_order": "none"}, "notes_on_the_results": {"notes": ["Spin–orbit coupling, which is left out, takes much of HSE06's gap, so the real masses may be far from these, and even several times lighter.", "With spin–orbit coupling HSE06 leaves little or no gap, so the real crystal may be a semimetal without these band edges.", "The remaining notes are on the crystal's structure and ground state.", "Spin–orbit coupling takes the ground state's density of states at the Fermi level from 0.00 to 0.03 per eV per atom."]}, "run_times": {"this_property": ["r²SCAN single point with band energies, 2 runs (8 atoms, 128 k-points): 11 s (bands at 2 k-points) and 18 s (bands at 59 k-points) on 4 vCPUs (AMD EPYC).", "r²SCAN single point with band energies, 5 runs (8 atoms, 128 k-points): from 13 s (bands at 271 k-points) to 26 s (bands at 320 k-points) on 16 vCPUs, summing to 91 s.", "BoltzTraP2, band interpolation and Boltzmann transport (8 atoms, 8 bands, 767 irreducible k-points): 24 s on 4 vCPUs (Intel Xeon).", "Together these used 28 vCPU-minutes."]}}